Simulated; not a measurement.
{"formula": "Rb2MoS4", "space_group": "Pnma", "property": "phonon spectrum", "method": {"name": "harmonic phonons by finite displacements in r²SCAN+rVV10", "program": "The DFT code for the forces and phonopy 4.13 for the interpolation, with our own scripts for the force constants and sums", "known_error": "In our tests of r²SCAN on insulators without moments, the highest optical frequency at Γ, without any longitudinal shift, was typically 1.3% from the measured one (91 crystals) and the entropy at 298 K 1.2% (62), with nine in ten within about 6 and 4%, but one soft polar mode was 30% too low."}, "notes": ["The force constants are from frozen waves at 8 distinct wavevectors, on a superlattice that is at least 13 Å across.", "The LO–TO splitting is from Born charges and ε∞ found by perturbation theory with r²SCAN.", "The optical frequencies at Γ are without the shift of the longitudinal modes.", "The sums over the modes are given whether or not the crystal survives to each temperature, and leave out anharmonicity and thermal expansion.", "An instability between the calculated wavevectors could be missed, as could a weak one to a uniform strain.", "The Debye temperature is that of a Debye spectrum with the same mean frequency, and can lie far from the usual one, which rests on the sound waves.", "The dispersion's lines are in the reciprocal axes of the conventional cell, and run from Γ up to the wave that doubles the primitive cell. A point with * is interpolated, which is least sure for the lowest branches, and can make a real mode imaginary. At ζ = 0 the longitudinal modes have their shift for that direction.", "Wavevectors q are in the reciprocal axes of the conventional cell.", "The remaining notes are on the crystal's structure and ground state.", "The gap in r²SCAN+rVV10 is typically 20 to 30% too narrow, by our tests."], "values": {"has_imaginary_modes": false, "highest_frequency_cm-1": 514, "optical_frequencies_at_gamma_cm-1": [27, 33, 36, 36, 39, 43, 45, 47, 52, 54, 55, 55, 58, 61, 62, 62, 65, 66, 68, 69, 70, 73, 74, 75, 76, 76, 77, 78, 79, 82, 83, 86, 88, 90, 93, 94, 94, 95, 95, 96, 102, 110, 111, 114, 114, 174, 176, 177, 179, 182, 184, 184, 184, 188, 189, 189, 190, 191, 191, 191, 192, 200, 201, 202, 202, 464, 465, 465, 466, 480, 482, 483, 484, 486, 486, 487, 488, 491, 496, 502, 513], "highest_longitudinal_frequency_at_gamma_cm-1": 514, "frequencies_at_zone_boundary_cm-1": {"q = (0, 0, 1/2)": [20, 20, 23, 23, 35, 35, 41, 41, 42, 42, 49, 49, 52, 52, 52, 52, 60, 60, 66, 66, 66, 66, 69, 69, 72, 72, 76, 76, 78, 78, 81, 81, 84, 84, 88, 88, 91, 91, 93, 93, 95, 95, 106, 106, 110, 110, 115, 115, 176, 176, 178, 178, 182, 182, 185, 185, 188, 188, 190, 190, 191, 191, 191, 191, 201, 201, 202, 202, 464, 464, 466, 466, 481, 481, 483, 483, 487, 487, 488, 488, 499, 499, 512, 512], "q = (1/2, 0, 0)": [28, 28, 29, 29, 35, 35, 46, 46, 47, 47, 51, 51, 54, 54, 54, 54, 61, 61, 63, 63, 68, 68, 69, 69, 69, 69, 72, 72, 78, 78, 81, 81, 83, 83, 84, 84, 91, 91, 94, 94, 96, 96, 96, 96, 111, 111, 119, 119, 175, 175, 178, 178, 183, 183, 184, 184, 188, 188, 190, 190, 190, 190, 192, 192, 200, 200, 203, 203, 465, 465, 467, 467, 484, 484, 484, 484, 485, 485, 488, 488, 499, 499, 508, 508], "q = (1/2, 0, 1/2)": [30, 30, 33, 33, 36, 36, 37, 37, 50, 50, 52, 52, 52, 52, 52, 52, 64, 64, 64, 64, 67, 67, 69, 69, 70, 70, 70, 70, 79, 79, 83, 83, 83, 83, 85, 85, 91, 91, 95, 95, 96, 96, 96, 96, 112, 112, 114, 114, 176, 176, 177, 177, 184, 184, 184, 184, 188, 188, 190, 190, 190, 190, 192, 192, 200, 200, 202, 202, 465, 465, 466, 466, 483, 483, 484, 484, 485, 485, 488, 488, 502, 502, 508, 508], "q = (0, 1/2, 0)": [34, 34, 38, 38, 44, 44, 44, 44, 51, 51, 52, 52, 58, 58, 62, 62, 63, 63, 68, 68, 69, 69, 71, 71, 72, 72, 73, 73, 80, 80, 80, 80, 82, 82, 84, 84, 91, 91, 97, 97, 103, 103, 104, 104, 117, 117, 119, 119, 178, 178, 178, 178, 181, 181, 181, 181, 186, 186, 187, 187, 191, 191, 193, 193, 196, 196, 197, 197, 463, 463, 464, 464, 483, 483, 484, 484, 485, 485, 491, 491, 501, 501, 510, 510], "q = (0, 1/2, 1/2)": [36, 36, 40, 40, 46, 46, 46, 46, 48, 48, 50, 50, 56, 56, 63, 63, 64, 64, 64, 64, 70, 70, 71, 71, 74, 74, 75, 75, 76, 76, 79, 79, 81, 81, 84, 84, 90, 90, 96, 96, 104, 104, 107, 107, 117, 117, 120, 120, 177, 177, 178, 178, 180, 180, 182, 182, 186, 186, 186, 186, 192, 192, 193, 193, 196, 196, 197, 197, 463, 463, 464, 464, 480, 480, 484, 484, 488, 488, 490, 490, 501, 501, 510, 510], "q = (1/2, 1/2, 0)": [44, 44, 44, 44, 46, 46, 46, 46, 54, 54, 54, 54, 59, 59, 59, 59, 64, 64, 64, 64, 71, 71, 71, 71, 74, 74, 74, 74, 79, 79, 79, 79, 80, 80, 80, 80, 93, 93, 93, 93, 102, 102, 102, 102, 119, 119, 119, 119, 178, 178, 178, 178, 181, 181, 181, 181, 187, 187, 187, 187, 192, 192, 192, 192, 196, 196, 196, 196, 464, 464, 464, 464, 482, 482, 482, 482, 490, 490, 490, 490, 506, 506, 506, 506], "q = (1/2, 1/2, 1/2)": [44, 44, 44, 44, 48, 48, 48, 48, 53, 53, 53, 53, 55, 55, 55, 55, 64, 64, 64, 64, 71, 71, 71, 71, 76, 76, 76, 76, 77, 77, 77, 77, 83, 83, 83, 83, 94, 94, 94, 94, 100, 100, 100, 100, 119, 119, 119, 119, 178, 178, 178, 178, 181, 181, 181, 181, 187, 187, 187, 187, 191, 191, 191, 191, 196, 196, 196, 196, 464, 464, 464, 464, 482, 482, 482, 482, 489, 489, 489, 489, 506, 506, 506, 506]}, "dispersion_cm-1": {"(ζ, 0, 0)": {"ζ = 0": [0, 0, 0, 27, 33, 36, 36, 39, 43, 45, 47, 52, 53, 55, 56, 58, 61, 62, 62, 65, 67, 68, 69, 70, 73, 74, 75, 76, 77, 77, 78, 81, 81, 83, 86, 88, 90, 94, 94, 95, 95, 96, 97, 102, 110, 111, 114, 123, 174, 176, 177, 179, 182, 184, 184, 184, 188, 189, 189, 190, 191, 191, 191, 192, 201, 202, 202, 202, 465, 465, 466, 467, 481, 483, 484, 486, 486, 487, 488, 491, 496, 502, 502, 514], "ζ = 1/4*": [14, 16, 28, 32, 33, 36, 39, 39, 45, 45, 47, 51, 53, 55, 56, 58, 60, 62, 64, 65, 66, 68, 69, 69, 71, 71, 72, 75, 79, 79, 80, 80, 83, 83, 84, 87, 90, 92, 94, 94, 95, 96, 98, 100, 110, 111, 116, 121, 175, 176, 177, 178, 182, 184, 184, 184, 188, 188, 190, 190, 190, 191, 191, 192, 200, 201, 202, 203, 465, 465, 467, 467, 482, 483, 484, 486, 486, 486, 488, 490, 497, 501, 504, 512], "ζ = 1/2": [28, 28, 29, 29, 35, 35, 46, 46, 47, 47, 51, 51, 54, 54, 54, 54, 61, 61, 63, 63, 68, 68, 69, 69, 69, 69, 72, 72, 78, 78, 81, 81, 83, 83, 84, 84, 91, 91, 94, 94, 96, 96, 96, 96, 111, 111, 119, 119, 175, 175, 178, 178, 183, 183, 184, 184, 188, 188, 190, 190, 190, 190, 192, 192, 200, 200, 203, 203, 465, 465, 467, 467, 484, 484, 484, 484, 485, 485, 488, 488, 499, 499, 508, 508]}, "(0, ζ, 0)": {"ζ = 0": [0, 0, 0, 27, 33, 36, 36, 39, 43, 45, 48, 52, 53, 55, 55, 58, 61, 62, 62, 65, 66, 68, 70, 70, 73, 74, 75, 76, 76, 77, 78, 79, 81, 86, 88, 90, 91, 93, 94, 95, 95, 96, 102, 103, 110, 111, 114, 114, 174, 176, 177, 179, 182, 184, 184, 184, 188, 189, 189, 190, 191, 191, 191, 192, 201, 201, 202, 202, 464, 465, 465, 466, 481, 482, 483, 486, 486, 487, 488, 491, 496, 502, 508, 513], "ζ = 1/4*": [19, 20, 30, 36, 37, 40, 45, 46, 50, 50, 55, 56, 56, 57, 58, 59, 60, 60, 63, 64, 65, 65, 69, 69, 70, 73, 74, 76, 77, 78, 79, 80, 82, 86, 86, 92, 92, 93, 94, 94, 101, 101, 102, 103, 112, 113, 114, 115, 176, 177, 177, 179, 182, 183, 183, 184, 187, 188, 188, 189, 190, 191, 191, 193, 198, 198, 199, 200, 463, 464, 464, 465, 481, 481, 485, 485, 487, 489, 489, 491, 498, 500, 509, 511], "ζ = 1/2": [34, 34, 38, 38, 44, 44, 44, 44, 51, 51, 52, 52, 58, 58, 62, 62, 63, 63, 68, 68, 69, 69, 71, 71, 72, 72, 73, 73, 80, 80, 80, 80, 82, 82, 84, 84, 91, 91, 97, 97, 103, 103, 104, 104, 117, 117, 119, 119, 178, 178, 178, 178, 181, 181, 181, 181, 186, 186, 187, 187, 191, 191, 193, 193, 196, 196, 197, 197, 463, 463, 464, 464, 483, 483, 484, 484, 485, 485, 491, 491, 501, 501, 510, 510]}, "(0, 0, ζ)": {"ζ = 0": [0, 0, 0, 27, 33, 36, 36, 39, 43, 45, 47, 52, 53, 55, 55, 58, 61, 62, 64, 65, 66, 68, 69, 70, 73, 75, 76, 76, 77, 77, 78, 79, 83, 85, 86, 88, 90, 93, 94, 94, 95, 95, 96, 106, 111, 114, 114, 115, 174, 176, 177, 179, 182, 184, 184, 184, 188, 189, 189, 190, 191, 191, 191, 192, 201, 201, 202, 202, 464, 465, 465, 466, 481, 482, 483, 484, 486, 486, 487, 491, 493, 502, 512, 513], "ζ = 1/4*": [10, 12, 22, 28, 28, 34, 38, 39, 43, 46, 49, 52, 52, 52, 54, 58, 60, 62, 64, 65, 66, 68, 68, 71, 71, 72, 75, 76, 76, 79, 79, 82, 82, 86, 87, 87, 90, 91, 94, 94, 94, 96, 100, 106, 111, 112, 115, 115, 175, 177, 177, 178, 182, 183, 184, 185, 188, 189, 189, 190, 191, 191, 191, 192, 201, 201, 201, 202, 464, 465, 465, 466, 481, 482, 483, 484, 486, 487, 487, 489, 495, 501, 512, 513], "ζ = 1/2": [20, 20, 23, 23, 35, 35, 41, 41, 42, 42, 49, 49, 52, 52, 52, 52, 60, 60, 66, 66, 66, 66, 69, 69, 72, 72, 76, 76, 78, 78, 81, 81, 84, 84, 88, 88, 91, 91, 93, 93, 95, 95, 106, 106, 110, 110, 115, 115, 176, 176, 178, 178, 182, 182, 185, 185, 188, 188, 190, 190, 191, 191, 191, 191, 201, 201, 202, 202, 464, 464, 466, 466, 481, 481, 483, 483, 487, 487, 488, 488, 499, 499, 512, 512]}}, "density_of_states": {"bin_width_cm-1": 40, "percent_of_modes": [5, 32, 20, 0, 23, 1, 0, 0, 0, 0, 0, 5, 14]}, "mean_frequency_cm-1": 178, "mean_frequency_by_element_cm-1": {"Rb": 70, "Mo": 236, "S": 217}, "debye_temperature_of_the_mean_frequency_K": 341, "widest_gap_cm-1": 260, "branch_groups": [{"branches": 48, "range_cm-1": [0, 123], "kinetic_energy_percent": {"Rb": 50, "S": 39, "Mo": 11}}, {"branches": 20, "range_cm-1": [174, 203], "kinetic_energy_percent": {"S": 87, "Mo": 12}}, {"branches": 4, "range_cm-1": [463, 467], "kinetic_energy_percent": {"S": 94}}, {"branches": 12, "range_cm-1": [480, 514], "kinetic_energy_percent": {"S": 68, "Mo": 32}}], "zero_point_energy_meV_per_atom": 33.1, "vibrational_free_energy_meV_per_atom": {"50 K": 32, "100 K": 25, "200 K": 0, "298 K": -35, "600 K": -185, "1000 K": -442}, "vibrational_entropy_J_per_K_mol_atoms": {"50 K": 7.4, "100 K": 17.0, "200 K": 30.0, "298 K": 38.8, "600 K": 55.3, "1000 K": 67.8}, "isochoric_heat_capacity_J_per_K_mol_atoms": {"50 K": 10.8, "100 K": 16.5, "200 K": 20.9, "298 K": 22.7, "600 K": 24.3, "1000 K": 24.7}, "isochoric_specific_heat_at_298_K_J_per_g_K": 0.402, "mean_on_site_force_constant_N_per_m": {"Rb": 28, "Mo": 518, "S": 138}, "rms_displacement_along_one_axis_at_298_K_Å": {"Rb": 0.164, "Mo": 0.122, "S": 0.166}, "rms_displacement_along_one_axis_at_0_K_Å": {"Rb": 0.057, "Mo": 0.042, "S": 0.066}, "rms_displacement_by_axis_at_298_K_Å": {"Rb": {"a": 0.157, "b": 0.165, "c": 0.169}, "Mo": {"a": 0.124, "b": 0.12, "c": 0.123}, "S": {"a": 0.158, "b": 0.165, "c": 0.174}}}, "structure": {"cell": {"a": 9.619, "b": 6.964, "c": 12.34}, "sites": [["Rb", "4c", 0.0413, 0.25, 0.1654], ["Rb", "4c", 0.3404, 0.25, 0.8909], ["Mo", "4c", 0.2513, 0.25, 0.5733], ["S", "4c", 0.2128, 0.25, 0.3988], ["S", "4c", 0.4757, 0.25, 0.6084], ["S", "8d", 0.1544, 0.5032, 0.6446]], "relaxed_in": "r²SCAN+rVV10", "starting_structure": "a measured one from the Crystallography Open Database"}, "ground_state": {"method": "r²SCAN+rVV10", "program": "dft", "energy_above_hull_meV_per_atom": 0, "magnetic_order": "none"}, "notes_on_the_results": {"notes": ["The zone's boundary is listed only where a wave doubles the cell. The softest mode there has 41% of its kinetic energy on Rb, 34% on S and 25% on Mo, and moves the atoms mostly along b."]}, "run_times": {"this_property": ["r²SCAN+rVV10 single point, 110 runs: from 18 s (28 atoms, 32 k-points) to 64 s (56 atoms, 16 k-points) on 16 vCPUs, summing to 61 min.", "r²SCAN DFPT permittivity and Born charges with their ground state (28 atoms, 24 k-points, further k-points of its own for the field's response): 2.2 min on 4 vCPUs (AMD EPYC 9R45).", "phonopy, phonon spectrum and thermal properties from given force constants (28 atoms): 4 s on 4 vCPUs (AMD EPYC).", "phonopy, phonon density of states from given force constants (28 atoms): 3 s on 4 vCPUs (AMD EPYC).", "phonopy, phonon dispersion from given force constants (28 atoms): 2 s on 4 vCPUs (AMD EPYC).", "Together these used 17 vCPU-hours."]}}